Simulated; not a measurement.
{"formula": "CaMg2Al2N4", "space_group": "Cm", "property": "refractive index and optical absorption", "method": {"name": "r²SCAN by independent particles, moved to HSE06's gap, without excitons, local fields, phonons or spin–orbit coupling", "program": "dft", "known_error": "In our tests on 54 crystals with direct gaps over 1.2 eV, it missed the refractive index measured below the gap by 3% on average, while Abbe numbers were about a quarter too high, and absorption near the edge was often only half the measured."}, "notes": ["The onsets share the error of HSE06's gap. In our tests on 150 semiconductors to which it gave 1 to 4 eV, HSE06 missed the measured gap by 0.3 eV on average, and was up to about 1 eV too narrow in ionic ones.", "The remaining notes are on the crystal's structure and ground state.", "The gap in r²SCAN is typically 20 to 30% too narrow, by our tests."], "caution": "The crystal's structure or ground state is in some doubt; see the notes after the results.", "values": {"refractive_index_at_long_wavelengths": 2.12, "electronic_permittivity": 4.51, "refractive_index_at_589_nm": 2.19, "refractive_index_at_589_nm_by_polarisation": {"along b": 2.16, "at 5° from c": 2.19, "nearly perpendicular to the bc plane": 2.23}, "birefringence_at_long_wavelengths": 0.055, "birefringence_at_589_nm": 0.069, "abbe_number": 22, "onset_of_direct_absorption_at_1_per_μm_eV": 3.87, "onset_above_band_gap_eV": 0.46, "onset_of_direct_absorption_at_10_per_μm_eV": 4.55, "direct_absorption_at_589_nm_per_μm": 0, "efficiency_of_an_ideal_solar_cell_0.5_μm_thick_by_direct_absorption_percent": 0.5}, "structure": {"cell": {"a": 11.291, "b": 3.264, "c": 8.027, "beta": 133.36}, "sites": [["Ca", "2a", 0, 0, 0], ["Mg", "2a", 0.1978, 0, 0.8375], ["Mg", "2a", 0.6685, 0, 0.4817], ["Al", "2a", 0.412, 0, 0.6134], ["Al", "2a", 0.8458, 0, 0.2077], ["N", "2a", 0.2853, 0, 0.6865], ["N", "2a", 0.4304, 0, 0.1884], ["N", "2a", 0.6258, 0, 0.9077], ["N", "2a", 0.8577, 0, 0.4523]], "relaxed_in": "r²SCAN", "starting_structure": "a calculated one, made by putting other elements into a structure from the Materials Project or the Crystallography Open Database and relaxing it with the learned potential PET-OMat"}, "ground_state": {"method": "r²SCAN", "program": "dft", "energy_above_hull_meV_per_atom": 8, "magnetic_order": "none"}, "notes_on_the_results": {"notes": ["Every transition is moved up by 0.60 eV, which makes the least direct gap 3.50 eV, as in HSE06. The band gap in HSE06 is 3.40 eV, and without phonons nothing is absorbed between the two.", "The transition across r²SCAN's least direct gap, at Γ, is weak: its Kane energy 2|p|²/m is 0.77 eV, as a mean over polarisations. The first transition at that point whose mean Kane energy is 1 eV or more lies 0.36 eV higher.", "Direct absorption that is under 1 per μm, but can still matter in a thick piece, begins at the least direct gap of 3.50 eV.", "Some polarisation reaches 1 per μm at 3.56 eV, and at 3.94 eV all of them do, a spread of 0.38 eV. The first polarisation lies nearly perpendicular to the ab plane and the last at 18° from a, 80° apart.", "Up to 11 eV, the mean ε₂, smoothed, has peaks of 6.6 at 6.4 eV and 5.4 at 8.4 eV.", "The remaining notes are on the crystal's structure and ground state.", "The crystal lies 8 meV per atom above another structure of this formula, one from our own calculations in space group P4/m."]}, "run_times": {"this_property": ["HSE06 single point with band energies (9 atoms, 81 k-points, bands at 4 k-points): 16 s on 16 vCPUs (AMD EPYC).", "r²SCAN single point with independent-particle optics, 2 runs (9 atoms, 160 k-points): 13 s (1 k-point for the optics, 20 empty bands) and 1.8 min (31 empty bands) on 4 vCPUs (AMD EPYC).", "Together these used 12 vCPU-minutes."]}}